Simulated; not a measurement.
{"formula": "Pb2ZrTiO6", "space_group": "R3m", "property": "point defect", "of": {"defect": "Ge on Ti's site"}, "method": {"name": "r²SCAN supercell at one k-point, searched from several starting structures in PBEsol, corrected for its size, and set against HSE06's band edges, with the energies of the states that are stable or nearly so from a larger supercell of 130 atoms", "program": "VASP 6.6.1, with our DFT code for the band edges and the permittivity, and pydefect 0.10.1 for the correction", "known_error": "This sort of defect wasn't checked systematically, but donors' levels deeper than 0.1 eV were 0.4 eV from measured ones on average, and anion vacancies' 0.6 eV, and localised holes were up to 0.8 eV too deep; formation energies were 0.5 eV off for Schottky and Frenkel pairs, nearly all in halides, and a like calculation of neutral oxygen vacancies was 0.8 eV off; those tests had no larger supercell."}, "notes": ["Charges from +2 to −2 were calculated, in a supercell of 60 atoms whose images lie 10.0 Å apart. There, at one mean-value k-point, away from Γ, VASP relaxed 26 defect structures with PBEsol, and then, with r²SCAN, the best at each charge that the defect held. A relaxation stops, often at its first step in the second functional, once it is predicted to gain under 4 meV more in the first or 8 meV in the second, and that gain is counted. One that runs out of steps may have up to 50 meV left. The size correction (after Kumagai and Oba) uses a static permittivity of 30 to 171 by axis.", "O₂ is taken as no richer than at 1000 K and 1 bar, and all else is at 0 K.", "The remaining notes are on the crystal's structure and ground state.", "In a wide-gap oxide of Ti, V, Nb, Ta, Mo or W, the gap in r²SCAN is typically 0 to 15% below the measured edge of absorption, by our tests."], "caution": "Some of these results are doubtful; see the notes after them.", "values": {"host_band_gap_eV": 3.88, "stable_charges": [1, 0], "further_charges_may_be_stable": true, "transition_levels": [{"charges": "+1/0", "above_valence_band_eV": 0.08, "below_conduction_band_eV": 3.8}], "formation_energy_with_fermi_level_at_valence_band_top_eV": {"+2": 0.57, "+1": 0.24, "0": 0.33}, "formation_energy_with_fermi_level_in_mid_gap_eV": 0.33, "growth_for_these_energies": {"favours_the_defect": "most", "chemical_potentials_from_elements_at_0_K_eV": {"Ge": -3.59, "Ti": -8.03}, "in_equilibrium_with": ["the phases into which the crystal would decompose, in its place", "solid PbO from the Materials Project", "solid PbTiO₃ from the Materials Project", "solid Pb₃GeO₅ from the Materials Project"]}, "unpaired_electrons": {"+1": 1, "0": 0}}, "structure": {"cell": {"a": 5.735, "c": 14.245}, "sites": [["Pb", "3a", 0, 0, 0], ["Pb", "3a", 0, 0, 0.4975], ["Zr", "3a", 0, 0, 0.7296], ["Ti", "3a", 0, 0, 0.2297], ["O", "9b", 0.1667, 0.8333, 0.2936], ["O", "9b", 0.1768, 0.8232, 0.7987]], "relaxed_in": "r²SCAN", "starting_structure": "a calculated one from the Materials Project"}, "ground_state": {"method": "r²SCAN", "program": "our DFT code", "energy_above_hull_meV_per_atom": 31, "magnetic_order": "none"}, "notes_on_the_results": {"notes": ["Aligned by the mean electrostatic potential, HSE06's valence-band top lies 0.43 eV below r²SCAN's, and its conduction-band bottom 0.46 eV above r²SCAN's, whose gap is 2.99 eV with the supercell's settings. These values leave out spin–orbit coupling, which narrows the ground state's gap by 0.04 eV. Unless it is said below, a deep level stays put while those edges move, so its depth changes by that edge's shift.", "With r²SCAN, VASP also relaxed the states that are stable or nearly so in a larger supercell, of 130 atoms whose images lie 12.8 Å apart, and corrected them likewise. That changed their energies by 0.00 eV at +1 with the hole trapped, +0.01 eV at 0 and −0.08 eV at −2. The results include those changes, while the structures and any other state's energy are the first cell's. Counting from the valence-band top, the first cell alone gave (+1/0) at 0.07 eV; (0/−2) unsettled at 3.81 eV.", "At the level (+1/0) the hole is localised on a single O (one with 1 Ge, 1 Pb and 1 Zr neighbours). Its energy is taken from the orbital that it empties, in the distorted cell with that orbital filled, since r²SCAN would spread it out, and moves with the valence-band top from r²SCAN to HSE06.", "At a charge of 0, it has 6 O at 1.89 to 1.97 Å, where Ti had 6 O at 1.89 to 2.09 Å. At a charge of −2, it has 6 O at 2.05 to 2.42 Å, where Ti had 6 O at 1.89 to 2.09 Å. At a charge of +1 the defect has the localised hole. 48% of its orbital is on one O, with 9% on one Pb nearby. The O's bond to Ge, of 1.89 Å, lengthens by 0.02 Å, its bond to Zr, of 2.22 Å, lengthens by 0.14 Å, and its bond to Pb, of 2.49 Å, lengthens by 0.19 Å.", "At a charge of +2 it or the atoms near it can rearrange, but the best such structure that was found misses being stable by 0.33 eV where it comes nearest: it has 6 O at 1.79 to 2.14 Å, where Ti had 6 O at 1.89 to 2.09 Å, and lies 0.3 Å off the site, and one O atom has moved 1.0 Å off its site, and two O have formed a bond of 1.52 Å.", "These energies put the crystal 31 meV per atom above its competing phases of other formulas, so it is taken as level with them, which narrows the chemical potentials' range or fixes them.", "These further numbers aren't settled. The distortion that traps the hole costs 0.59 eV, so that its light would peak at 3.21 eV. With a calculated band mass of 0.67 free-electron masses, a hydrogen-like model would bind the hole at a charge of −1 by under 0.01 eV.", "At a charge of −2, but for the move of the conduction-band bottom to HSE06's, electrons are bound hardly more deeply than in the perfect crystal, if at all, and may lie on the host. So that charge isn't counted. Whether a charge more negative than 0 is stable isn't known, since that turns on an energy that this method can't give.", "These numbers aren't settled, and are only for information. With the Fermi level at the valence-band top, the formation energy came out at 7.86 eV at a charge of −2. Counted from the valence-band top, the runs put the level (0/−2) at 3.77 eV.", "At a charge of +1 the hole is no deeper than so loose a carrier can come out too deep, so it may not be localised at all. In GaN, two holes that spread as far over their neighbours as this one still came out about 0.2 eV too deep in the larger supercell. The level (+1/0) lies so near the valence-band top that the charge +1 may not be stable. An electron that might trap itself beside it wasn't sought. Only the nearest neighbours are listed, so longer bonds may be left out. In such a compound of Pb and Ti, HSE06's gap may be too wide as well as too narrow, and the levels' depths err with it. The edges' error also passes into the formation energies of charged states, and of those with a shallow or localised carrier.", "This defect has settled charges or levels only in r²SCAN, so no other functional confirms them.", "The remaining notes are on the crystal's structure and ground state.", "Another structure of this formula, one from the Materials Project in space group P4mm, lies 10 meV per atom below the crystal."]}, "run_times": {"this_property": ["Our DFT code, r²SCAN single point (10 atoms, 4×4×4 k-mesh): 6 s on 4 vCPUs (AMD EPYC).", "Our DFT code, HSE06 single point with band energies (10 atoms, 50 k-points, bands at 3 k-points): 34 s on 16 vCPUs (AMD EPYC).", "Our DFT code, r²SCAN single point with band energies (10 atoms, 5×5×5 k-mesh, bands at 4 k-points): 7 s on 4 vCPUs (AMD EPYC).", "Our DFT code, r²SCAN DFPT Γ-point phonons, permittivity and Born charges with their ground state (10 atoms, 4×4×4 k-mesh, further k-points of its own for the field's response): 17 s on 16 vCPUs (AMD EPYC).", "Our DFT code, r²SCAN DFPT Γ-point phonons with their ground state (10 atoms, 320 k-points): 36 s on 16 vCPUs (AMD EPYC).", "pydefect, finite-size charge corrections, 31 runs: 2 to 7 s each on 4 vCPUs, summing to 90 s.", "Its runs, timed or not, include those on the perfect crystal, and any on an element, but not those behind its hull of competing phases."]}}